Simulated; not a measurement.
{"formula": "MnIn2HfO6", "space_group": "R3", "property": "dielectric response", "method": {"name": "r²SCAN+U (U = 1.7 eV on Mn) finite displacements for the vibrations and the Born charges, by forces and Berry phases, and HSE06 perturbation theory for the electronic permittivity, at 0 K, in its magnetic order", "program": "dft", "known_error": "In our tests of this method on magnetic insulators in which HSE06 gave a value, most of them with a U, the electronic permittivity was typically 5% from the measured one (12 crystals, whose mean errors reached 10%), and the static one typically 7% (15, many measured at room temperature, whose mean errors reached 21%)."}, "notes": ["Perturbation theory here doesn't take r²SCAN with spin, so the electronic permittivity is HSE06's, on the same structure.", "The indices and the reflectance, at normal incidence, hold well below the gap and above the vibrations, and the polarisability is by Clausius and Mossotti's relation. A single permittivity is a mean over directions, and the single index and the reflectance follow from the mean electronic permittivity. The principal indices are listed lowest first, and the birefringence is their spread.", "Tensors have x along a and y in the plane of a and b, and a Born tensor is that of the atom at its site's listed position, with a row for each direction of the field. An element's sites are numbered in the structure's order.", "The listed frequencies are harmonic, at Γ and transverse, with each degenerate set given once. Stability away from Γ wasn't calculated.", "The static permittivity is for a cell that keeps its shape, so it leaves out any part from a piezoelectric strain.", "The values leave out spin–orbit coupling.", "The remaining notes are on the crystal's structure and ground state.", "In our tests on oxides of divalent Mn or Ni, the gap in r²SCAN with a U was mostly too narrow, by up to 1.8 eV.", "r²SCAN+U can choose the wrong magnetic order, or give one to a crystal that really has none."], "structure": {"cell": {"a": 5.455, "c": 14.554}, "sites": [["Mn", "3a", 0, 0, 0], ["In", "3a", 0, 0, 0.2176], ["In", "3a", 0, 0, 0.718], ["Hf", "3a", 0, 0, 0.5068], ["O", "9b", 0.0003, 0.71, 0.6082], ["O", "9b", 0.0183, 0.3653, 0.7789]], "relaxed_in": "r²SCAN+U (U = 1.7 eV on Mn)", "starting_structure": "a calculated one from the Alexandria database"}, "values": {"static_permittivity": 14.5, "electronic_permittivity": 4.1, "ionic_permittivity": 10.4, "refractive_index": 2.02, "principal_refractive_indices": [1.985, 2.045, 2.045], "birefringence": 0.06, "reflectance_below_the_gap": 0.115, "electronic_polarisability_Å3_per_formula_unit": 15.2, "static_permittivity_tensor": [[13.6, 0, 0], [0, 13.6, 0], [0, 0, 16.4]], "electronic_permittivity_tensor": [[4.18, 0, 0], [0, 4.18, 0], [0, 0, 3.94]], "born_charges_e": [{"site": "Mn", "mean": 2.49, "tensor": [[2.54, 0.08, 0], [-0.08, 2.54, 0], [0, 0, 2.39]]}, {"site": "In1", "mean": 3.33, "tensor": [[3.52, -0.16, 0], [0.16, 3.52, 0], [0, 0, 2.97]]}, {"site": "In2", "mean": 3.43, "tensor": [[3.31, 0, 0], [0, 3.31, 0], [0, 0, 3.67]]}, {"site": "Hf", "mean": 4.96, "tensor": [[5.15, 0.2, 0], [-0.2, 5.15, 0], [0, 0, 4.58]]}, {"site": "O1", "mean": -2.33, "tensor": [[-2.09, 0.26, -0.46], [0.27, -2.58, 0.11], [-0.47, -0.01, -2.33]]}, {"site": "O2", "mean": -2.41, "tensor": [[-2.95, -0.12, 0.66], [-0.05, -2.07, -0.27], [0.82, -0.31, -2.2]]}], "infrared_active_frequencies_cm-1": [119, 159, 164, 182, 215, 221, 250, 270, 294, 367, 382, 412, 454, 462, 494, 566, 578, 656], "permittivity_that_each_adds": [0.11, 0.1, 0.16, 0.03, 0.34, 1.7, 0.69, 1.59, 2.49, 0.03, 0.8, 1.53, 0.47, 0.1, 0.23, 0.08, 0.0, 0.01], "other_optical_frequencies_cm-1": [], "highest_polar_longitudinal_frequency_cm-1": 672}, "ground_state": {"method": "r²SCAN+U", "program": "dft", "energy_above_hull_meV_per_atom": 57, "magnetic_order": "antiferromagnetic"}, "notes_on_the_results": {"notes": ["Of the 10.4 that the ions add to the mean permittivity, 2.49 comes from the vibration at 294 cm⁻¹ (kinetic energy 90% O), 1.70 from that at 221 cm⁻¹ (50% In, 26% O and 18% Mn) and 1.59 from that at 270 cm⁻¹ (60% O, 20% Hf and 15% In). The lowest vibration that adds 0.1 or more is at 119 cm⁻¹ (55% In, 29% Hf and 14% Mn), and adds 0.11. The polar vibrations' mean frequency, weighted by what each adds and taken over inverse squares, is 272 cm⁻¹.", "The lowest optical vibration's kinetic energy is 55% In, 29% Hf and 14% Mn, and the highest one's 100% O.", "For comparison, the crystal was relaxed again and calculated wholly in PBEsol, with a U of 3.9 eV on Mn. Its volume there is 0.2% smaller. Its gap on the k-mesh is then 1.48 eV. That gives a mean electronic permittivity of 4.85 and a static one of 15.8, with the lowest vibration at 115 cm⁻¹. That relaxation, and any run in PBEsol with phonons or Berry phases, count in this record's times, but not in its values."]}, "run_times": {"this_property": ["r²SCAN+U finite-difference Γ-point phonons with their ground state (20 atoms, 64 k-points, spin-polarised): 11 min on 16 vCPUs (Intel Xeon).", "r²SCAN+U single point with Berry-phase polarisation, 21 runs (20 atoms, 6×6×6 k-mesh, spin-polarised): 32 s to 3.0 min each on 16 vCPUs (Intel Xeon), summing to 31 min.", "HSE06 single point (20 atoms, 25 k-points, spin-polarised): 54 s on 16 vCPUs (Intel Xeon).", "HSE06 DFPT permittivity and Born charges with their ground state (20 atoms, 25 k-points, further k-points of its own for the field's response, spin-polarised): 7.3 min on 32 vCPUs (Intel Xeon).", "PBEsol+U single point (20 atoms, 49 k-points, spin-polarised): 22 s on 4 vCPUs (Intel Xeon).", "PBEsol+U single point (20 atoms, 196 k-points, spin-polarised): 58 s on 16 vCPUs (Intel Xeon).", "PBEsol+U relaxation (20 atoms, 49 k-points, spin-polarised, 5 steps): 20 s on 16 vCPUs (Intel Xeon).", "PBEsol+U single point with band energies, 2 runs (20 atoms, 196 k-points, spin-polarised): 30 s (bands at 46 k-points) and 59 s (bands at 6 k-points) on 16 vCPUs (Intel Xeon).", "PBEsol+U DFPT Γ-point phonons, permittivity and Born charges with their ground state (20 atoms, 64 k-points, further k-points of its own for the field's response, spin-polarised): 3.0 min on 16 vCPUs (Intel Xeon).", "Together these used 17 vCPU-hours."]}}